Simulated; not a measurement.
{"formula": "SrMgZn2Ga2", "space_group": "P-3m1", "property": "optical response and colour of a metal", "method": {"name": "r²SCAN", "program": "dft", "known_error": "In our tests on 21 metals, its reflectance near 633 nm missed the measured one by 4 percentage points in the median, but by 19 to 28 in copper, TiN and AuAl₂, and in an earlier test by 38 in VN."}, "notes": ["The spectrum is that of independent particles, without local fields or spin–orbit coupling. The free electrons' damping isn't calculated, but taken as 0.1 eV. The transitions between bands are smeared by 0.1 eV, and their lifetimes, which would smooth peaks and dips, are left out.", "A reflectance is a flat surface's at normal incidence, and the colour is that of its mirror reflection in daylight. They and ε are means over polarisations. The film is free-standing and has that mean ε, and the sunlight is AM1.5G. The sphere is far smaller than the wavelength, and a value for a range is a mean over photon energy.", "The lowest plasmon is taken as the first energy at which ε₁ rises through zero with an ε₂ under 2, or under 5 if that zero is sharp. The strongest peak of energy loss can lie far higher. Over 8 eV ε₁ often grazes zero, so the plasmon can be many eV wide, and another zero could have counted. Its energy hasn't been tested against measurement."], "values": {"unscreened_plasma_energy_of_free_electrons_eV": 4.96, "least_unscreened_plasma_energy_over_polarisations_eV": 4.6, "polarisation_of_plasmon_and_onset": "across c", "lowest_plasmon_eV": 12.32, "interband_onset_eV": null, "reflectance_percent": {"450 nm": 63, "550 nm": 59, "633 nm": 58, "650 nm": 59}, "permittivity_at_633_nm": {"ε1": 2.9, "ε2": 27}, "interband_ε2": {"0.5 eV": 54, "0.75 eV": 22, "1 eV": 18, "1.25 eV": 15, "1.5 eV": 18, "2 eV": 27, "3 eV": 13, "5 eV": 5.5}, "colour_CIELAB": {"L*": 81, "a*": -1, "b*": -4, "C*": 4}, "sunlight_absorbed_by_an_opaque_piece_percent": 40, "daylight_through_a_10_nm_film_percent": 15, "width_of_hyperbolic_range_eV": 0.0, "absorption_of_a_small_sphere_in_water_um2_per_um3": {"400 to 700 nm": 12, "700 to 1350 nm": 6.1}, "mean_interband_ε2_from_800_to_2500_nm": 22}, "structure": {"cell": {"a": 4.373, "c": 7.471}, "sites": [["Sr", "1a", 0, 0, 0], ["Mg", "1b", 0, 0, 0.5], ["Zn", "2d", "1/3", "2/3", 0.3078], ["Ga", "2d", "1/3", "2/3", 0.7092]], "relaxed_in": "r²SCAN", "starting_structure": "a calculated one from the Alexandria database"}, "ground_state": {"method": "r²SCAN", "program": "dft", "energy_above_hull_meV_per_atom": 41, "magnetic_order": "none"}, "notes_on_the_results": {"notes": ["The free electrons' plasma energy is 4.96 eV (5.1 across c and 4.6 along c). The plasmon is given for light polarised across c, where the crystal conducts best. That polarisation's ε₁ first rises through zero at 1.35 eV, but with an ε₂ of 17 that is too damped to count as a plasmon. The lowest zero that is sharp, or has little loss, is the plasmon at 12.32 eV.", "Up to 8 eV, the mean ε₂ of the transitions between bands has a local peak of 29 at 2.2 eV. For light polarised across c, the ε₂ of the transitions between bands is already over 1 at 0.3 eV, the lowest energy that is looked at, so no onset is given. A clear window, in which it stays under 1 just above the plasmon, is looked for only where the plasmon lies under 5 eV.", "At 633 nm, by axis, ε is 6.6 + 34i across c and −4.5 + 14i along c. Depending on the polarisation, it reflects 59% across c and 56% along c, a contrast of 4 points by the unrounded values.", "Between 0.5 and 5 eV, a small sphere of it in water absorbs with its most prominent peak at 1.35 eV, where its cross-section for each volume is 7.1 μm² per μm³ and ε is 0.21 + 17i for the polarisation that absorbs most. By 5 eV that cross-section has risen further, to 86. The sphere's plasmon needs ε₁ near −3.5 and a small ε₂.", "From 2.14 eV to 2.83 eV, ε₁ is negative for one polarisation and positive for another, and that is the widest of several such stretches. But to count as hyperbolic it has to be larger in size than ε₂ in both, and no such range is 0.05 eV wide. Within that stretch it comes nearest at 2.28 eV, where ε is −8.4 + 36i across c and 3.8 + 15i along c."]}, "run_times": {"this_property": ["r²SCAN single point with independent-particle optics (6 atoms, 576 k-points, 77 bands, k·p interpolation between the k-points): 50 s on 4 vCPUs (AMD EPYC)."]}}